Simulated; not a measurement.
{"formula": "Cu6Zn3As4S12", "space_group": "P1", "property": "effective masses", "method": {"name": "r²SCAN without spin–orbit coupling or phonons, as the bare bands' conductivity masses, averaged over each edge's carriers at 300 K", "program": "The DFT code and BoltzTraP2 26.3.1"}, "notes": ["A carrier's mass is the harmonic mean over directions.", "The distance to the next band is the least at one k-point, among the states within 0.1 eV of the edge.", "The remaining notes are on the crystal's structure and ground state.", "r²SCAN puts Cu's and Ag's filled d levels too high, so such a compound's gap is typically 0.6 to 1.1 eV too narrow, and can close."], "caution": "Some of these results are doubtful; see the notes after them.", "values": {"electron_mass_mₑ": 1.2, "electron_masses_by_direction_mₑ": {"at 26° from [101]": 0.74, "at 22° from the normal to the bc plane": 1.6, "at 17° from [011]": 1.7}, "electron_density_of_states_mass_mₑ": 1.4, "effective_density_of_conduction_states_at_300_K_per_cm3": 4.2e+19, "conduction_bottom_at": "Γ", "distance_to_the_next_conduction_band_eV": 0.1, "hole_mass_mₑ": 0.82, "hole_masses_by_direction_mₑ": {"at 5° from [111]": 0.45, "at 3° from [1−10]": 1.1, "at 7° from [11−1]": 1.8}, "hole_density_of_states_mass_mₑ": 1.5, "effective_density_of_valence_states_at_300_K_per_cm3": 4.5e+19, "valence_top_at": "Γ", "distance_to_the_next_valence_band_eV": 0.01}, "structure": {"cell": {"a": 8.295, "b": 8.347, "c": 8.374, "alpha": 107.46, "beta": 107.5, "gamma": 107.16}, "sites": [["Cu", "1a", 0, 0, 0], ["Cu", "1a", 0.0607, 0.225, 0.7], ["Cu", "1a", 0.2096, 0.6874, 0.0855], ["Cu", "1a", 0.4625, 0.3826, 0.1748], ["Cu", "1a", 0.5934, 0.8353, 0.5433], ["Cu", "1a", 0.7562, 0.3193, 0.9484], ["Zn", "1a", 0.3696, 0.143, 0.4818], ["Zn", "1a", 0.5282, 0.6239, 0.8555], ["Zn", "1a", 0.6988, 0.0908, 0.2427], ["As", "1a", 0.1387, 0.4848, 0.3967], ["As", "1a", 0.2726, 0.9098, 0.7607], ["As", "1a", 0.8616, 0.5461, 0.6314], ["As", "1a", 0.9197, 0.7654, 0.3372], ["S", "1a", 0.1121, 0.9012, 0.2211], ["S", "1a", 0.2184, 0.144, 0.9175], ["S", "1a", 0.272, 0.368, 0.6027], ["S", "1a", 0.3478, 0.5846, 0.2901], ["S", "1a", 0.4267, 0.8399, 0.9966], ["S", "1a", 0.5186, 0.0576, 0.7051], ["S", "1a", 0.5898, 0.2905, 0.3907], ["S", "1a", 0.6632, 0.5335, 0.0785], ["S", "1a", 0.7468, 0.7473, 0.7576], ["S", "1a", 0.8085, 0.975, 0.4501], ["S", "1a", 0.9129, 0.218, 0.142], ["S", "1a", 0.9605, 0.4345, 0.8363]], "relaxed_in": "r²SCAN", "starting_structure": "a calculated one from the Materials Project"}, "ground_state": {"method": "r²SCAN", "program": "dft", "energy_above_hull_meV_per_atom": 34, "magnetic_order": "none"}, "notes_on_the_results": {"notes": ["The gap of these bands, 0.99 eV, is well under HSE06's with spin–orbit coupling, 1.72, so their edges may be other states than the real ones, or have other shapes."], "on_the_method": {"known_error": "These bands' gap is far from HSE06's, which our tests don't cover, and a light band's mass can then be off by a factor of two or more."}}, "run_times": {"this_property": ["r²SCAN single point with band energies, 5 runs (25 atoms, 4×4×4 k-mesh): from 49 s (bands at 63 k-points) to 2.9 min (bands at 320 k-points) on 16 vCPUs (AMD EPYC), summing to 11 min.", "BoltzTraP2, band interpolation and Boltzmann transport (25 atoms, 6 bands, 598 irreducible k-points): 8 s on 4 vCPUs (AMD EPYC).", "Together these used 2.9 vCPU-hours."]}}